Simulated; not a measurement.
{"formula": "Mg3In2Ga2", "space_group": "P-1", "property": "orbital make-up of the electronic states", "method": {"name": "r²SCAN, with Löwdin's projections of the states", "program": "our DFT code", "known_error": "In our tests on 61 crystals, our DFT code and VASP agreed within 0.05 eV on a centre and 1 point on a share nine times in ten, but another choice of orbitals often changes a share by 10 to 60% of itself, and typically moves a centre by 0.1 eV, or by 0.3 for an early metal's d and 0.7 for a metal's p."}, "notes": ["Our DFT code projects the states on free atoms' orbitals, made orthogonal by Löwdin's method, and our own script averages over energy, so counts and shares are approximate.", "A shell's centre is the mean energy of the middle 80% of its filled states, over all its element's atoms, and its marks are the means around their 10% and 90% points. Its count includes its share of the bonds, so a formally empty shell has one too.", "Energies are from the Fermi level, and states are counted down to −17 eV. A shell may have gaps between its marks, so its centre is a mean and needn't be a level. Weight in a distant band can pull a mark far out, and the centre too.", "Densities of states are of both spins, and are converged to about 5%, except beside narrow peaks and in dips. Those at the Fermi level are averaged over about 0.1 eV, so beside a steep edge they take in its tail.", "The rest of the states lies in shells that aren't named, such as most elements' outer s, or in no orbital, as between the atoms. Most metals' empty p shells aren't projected on, so their neighbours' counts and shares take in part of that weight.", "These states are calculated without spin–orbit coupling, which would split In 5p."], "caution": "The crystal's structure or ground state is in some doubt; see the notes after the results.", "values": {"filled_shells": {"In 5s": {"electrons_per_atom": 1.4, "centre_eV": -5.38, "lower_mark_eV": -8.8, "upper_mark_eV": -1.5}, "In 5p": {"electrons_per_atom": 2.5, "centre_eV": -3.11, "lower_mark_eV": -7.3, "upper_mark_eV": -0.6}, "Ga 4s": {"electrons_per_atom": 1.4, "centre_eV": -5.83, "lower_mark_eV": -9.2, "upper_mark_eV": -1.4}, "Ga 4p": {"electrons_per_atom": 2.4, "centre_eV": -3.17, "lower_mark_eV": -7.4, "upper_mark_eV": -0.6}}, "states_at_the_fermi_level_per_eV_per_atom": 0.35, "mean_states_per_eV_per_atom_in_ranges_from_the_fermi_level": {"−1.5 to 0 eV": 0.37, "−0.3 to 0 eV": 0.35, "0 to 0.3 eV": 0.35, "0 to 1.5 eV": 0.38}, "shares_at_the_fermi_level_percent": {"In 5p": 32, "Ga 4p": 30, "Ga 4s": 9, "In 5s": 8, "the rest": 21}, "states_at_the_fermi_level_per_eV_per_atom_of_its_element": {"In 5s": 0.1, "In 5p": 0.39, "Ga 4s": 0.11, "Ga 4p": 0.37}}, "structure": {"cell": {"a": 4.454, "b": 5.711, "c": 6.775, "alpha": 73.81, "beta": 81.28, "gamma": 66.41}, "sites": [["Mg", "1a", 0, 0, 0], ["Mg", "2i", 0.3048, 0.457, 0.8242], ["In", "2i", 0.3908, 0.1107, 0.2752], ["Ga", "2i", 0.0754, 0.7079, 0.4064]], "relaxed_in": "r²SCAN", "starting_structure": "a calculated one from the Alexandria database"}, "ground_state": {"method": "r²SCAN", "program": "our DFT code", "energy_above_hull_meV_per_atom": 94, "magnetic_order": "none"}, "notes_on_the_results": {"notes": ["Within 1.5 eV of the Fermi level the density of states, per eV and atom and averaged over about 0.1 eV, is highest (0.43) at the upper end of that range. Within 1.5 eV of the Fermi level it is lowest (0.34) at −0.35 eV.", "The remaining notes are on the crystal's structure and ground state.", "The crystal's relaxation moved far from the starting structure."]}, "run_times": {"this_property": ["Our DFT code, r²SCAN single point with density of states (7 atoms, 378 k-points, 2,080-point k-mesh for the density of states): 29 s on 16 vCPUs (AMD EPYC)."]}}